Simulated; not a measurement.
{"formula": "TlRe3Se4Cl2", "space_group": "P-1", "property": "point defect", "of": {"defect": "interstitial H"}, "method": {"name": "HSE06 supercell at one k-point, with the atoms held where r²SCAN+rVV10 left them after a search in PBEsol, and corrected for its size", "program": "VASP 6.6.1, with our DFT code for the band gap and the permittivities, and pydefect 0.10.1 for the correction", "known_error": "Hydrogen's levels were 0.09 eV from measured ones on average in eight semiconductors."}, "notes": ["Charges from +1 to −1 were calculated, in a supercell of 60 atoms whose images lie 11.7 Å apart. There, at one mean-value k-point, away from Γ, VASP relaxed 16 defect structures with PBEsol, and then, with r²SCAN+rVV10, the best at each charge that the defect held. A relaxation stops, often at its first step in the second functional, once it is predicted to gain under 4 meV more in the first or 8 meV in the second, and that gain is counted. One that runs out of steps may have up to 50 meV left. The size correction (after Kumagai and Oba) uses a static permittivity of 10.9 to 14.0 by axis.", "Only its likeliest places were calculated, so a lower one may have been missed. Only the nearest neighbours are listed, so longer bonds may be left out.", "The remaining notes are on the crystal's structure and ground state.", "The gap in r²SCAN+rVV10 is typically 20 to 30% too narrow, by our tests."], "values": {"host_band_gap_eV": 2.19, "stable_charges": [1, -1], "transition_levels": [{"charges": "+1/-1", "above_valence_band_eV": 1.41, "below_conduction_band_eV": 0.78}]}, "structure": {"cell": {"a": 6.592, "b": 8.764, "c": 8.842, "alpha": 84.94, "beta": 82.5, "gamma": 68.87}, "sites": [["Tl", "2i", 0.2012, 0.1311, 0.4672], ["Re", "2i", 0.2757, 0.4204, 0.0244], ["Re", "2i", 0.3221, 0.6839, 0.1047], ["Re", "2i", 0.4068, 0.6032, 0.8158], ["Se", "2i", 0.0209, 0.7152, 0.942], ["Se", "2i", 0.2002, 0.4967, 0.3006], ["Se", "2i", 0.3628, 0.3423, 0.7505], ["Se", "2i", 0.4557, 0.8555, 0.8978], ["Cl", "2i", 0.0848, 0.9218, 0.2414], ["Cl", "2i", 0.2872, 0.7412, 0.5758]], "relaxed_in": "r²SCAN+rVV10", "starting_structure": "a calculated one from the Materials Project"}, "ground_state": {"method": "r²SCAN+rVV10", "program": "our DFT code", "energy_above_hull_meV_per_atom": 0, "magnetic_order": "none"}, "notes_on_the_results": {"notes": ["VASP then ran HSE06 on three of the defect's structures and on the perfect cell, with the atoms held. Those are the states that were stable in r²SCAN or might become so, and the hybrid hasn't tested any other charge. The valence-band top is the perfect cell's highest level, moved by r²SCAN's step from its k-point to the true top, and the gap of 2.2 eV is HSE06's by our DFT code. These values leave out spin–orbit coupling, which narrows the ground state's gap by 0.09 eV.", "As the Fermi level rises through the gap, the defect's charge goes from +1 to −1. (+1/−1) lies 1.41 eV above the valence-band top and 0.78 eV below the conduction-band bottom. It takes more than one electron at once (negative U), and there the charge 0 lies 0.46 eV higher.", "Counting from the valence-band top, the study from r²SCAN+rVV10's energies, in the same gap, has (+1/−1) at 1.33 eV.", "At a charge of +1, it has 1 Se at 1.58 Å. At a charge of −1, it has 1 Re at 1.66 Å, and one Cl atom has moved 1.9 Å away from it."]}, "run_times": {"this_property": ["Our DFT code, r²SCAN single point (20 atoms, 24 k-points): 24 s on 4 vCPUs (AMD EPYC).", "Our DFT code, r²SCAN single point (20 atoms, 90 k-points): 25 s on 16 vCPUs (AMD EPYC).", "Our DFT code, r²SCAN single point with band energies, 3 runs (20 atoms, 24 k-points): from 10 s (bands at 15 k-points) to 29 s (bands at 118 k-points) on 16 vCPUs, summing to 65 s.", "Our DFT code, r²SCAN single point with band energies (20 atoms, 48 k-points, bands at 4 k-points): 46 s on 4 vCPUs (Intel Xeon 6975P-C).", "Our DFT code, HSE06 single point with band energies (20 atoms, 24 k-points, bands at 5 k-points): 5.7 min on 32 vCPUs (AMD EPYC).", "Our DFT code, r²SCAN DFPT Γ-point phonons, permittivity and Born charges with their ground state (20 atoms, 36 k-points, further k-points of its own for the field's response): 8 s on one H100 GPU.", "pydefect, finite-size charge corrections, 18 runs: 2 to 3 s each on 4 vCPUs (AMD EPYC), summing to 45 s.", "Its runs, timed or not, include those on the perfect crystal, and the semilocal search for the defect's structures."]}}